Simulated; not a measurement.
{"formula": "TlNdMo2O8", "space_group": "P4/nnc", "property": "effective masses", "method": {"name": "r²SCAN without spin–orbit coupling or phonons, as the bare bands' conductivity masses, averaged over each edge's carriers at 300 K", "program": "Our DFT code and BoltzTraP2 26.3.1", "known_error": "We have no test with 4f electrons in the core, and in our tests against HSE06 with spin–orbit coupling, r²SCAN's mean masses were 8% off for the electrons of 12 semiconductors and 13% off for the holes of nine, which were mostly too light."}, "notes": ["A carrier's mass is the harmonic mean over directions.", "The distance to the next band is the least at one k-point, among the states within 0.1 eV of the edge.", "Spin–orbit coupling on its heavy atoms can change the masses markedly.", "Real 4f levels, which are left out, can lie within the gap, and then take the place of a band edge.", "Coordinates of k are in the reciprocal axes of the conventional cell.", "The remaining notes are on the crystal's structure and ground state.", "Nd is calculated as trivalent, with its 4f electrons held in the core, so their moment and levels are left out. Its PAW file is pslibrary's, regenerated with an added f projector that was set by agreement with VASP.", "The gap in r²SCAN is usually too narrow, but the 4f levels that are left out, above all Pr's and Tb's, can really lie inside a wide gap, and make the real one narrower still.", "The ground state's values with spin–orbit coupling are our DFT code's without it, plus the changes that VASP finds in r²SCAN, since our DFT code can't add it with our PAW files that hold 4f electrons in the core."], "structure": {"origin_choice": 2, "cell": {"a": 6.291, "c": 9.58}, "sites": [["Tl", "2a", 0.25, 0.25, 0.25], ["Nd", "2b", 0.25, 0.25, 0.75], ["Mo", "4d", 0.25, 0.75, 0], ["O", "16k", 0.0569, 0.6341, 0.1107]], "relaxed_in": "r²SCAN", "starting_structure": "a calculated one from the Materials Project"}, "values": {"electron_mass_mₑ": 1.6, "electron_masses_by_direction_mₑ": {"in the ab plane": 1.6, "along c": 1.6}, "electron_density_of_states_mass_mₑ": 2.2, "effective_density_of_conduction_states_at_300_K_per_cm3": 8e+19, "conduction_bottom_at": "near k = (0.5, 0.5, 0.25)", "distance_to_the_next_conduction_band_eV": 0.0, "hole_mass_mₑ": 2.4, "hole_masses_by_direction_mₑ": {"in the ab plane": 1.8, "along c": 9.1}, "hole_density_of_states_mass_mₑ": 4.6, "effective_density_of_valence_states_at_300_K_per_cm3": 2.5e+20, "valence_top_at": "A", "distance_to_the_next_valence_band_eV": 0.0}, "ground_state": {"method": "r²SCAN", "program": "our DFT code", "energy_above_hull_meV_per_atom": 0, "magnetic_order_without_4f_moments": "none"}, "notes_on_the_results": {"notes": ["Two bands meet at the valence top."]}, "run_times": {"this_property": ["Our DFT code, r²SCAN single point with band energies, 6 runs (24 atoms, 36 k-points): from 7 s (bands at 24 k-points) to 32 s (bands at 320 k-points) on 16 vCPUs (AMD EPYC), summing to 1.9 min.", "Our DFT code, r²SCAN single point with band energies (24 atoms, 36 k-points, bands at 1 k-point): 11 s on 4 vCPUs (AMD EPYC).", "BoltzTraP2, band interpolation and Boltzmann transport (24 atoms, 12 bands, 313 irreducible k-points): 11 s on 4 vCPUs (AMD EPYC).", "Together these used 33 vCPU-minutes."]}}